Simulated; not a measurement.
{"formula": "La2C", "space_group": "R-3m", "property": "orbital make-up of the electronic states", "method": {"name": "r²SCAN+rVV10, with Löwdin's projections of the states", "program": "our DFT code", "known_error": "In our tests on 61 crystals, our DFT code and VASP agreed within 0.05 eV on a centre and 1 point on a share nine times in ten, but another choice of orbitals often changes a share by 10 to 60% of itself, and typically moves a centre by 0.1 eV, or by 0.3 for an early metal's d and 0.7 for a metal's p."}, "notes": ["Our DFT code projects the states on free atoms' orbitals, made orthogonal by Löwdin's method, and our own script averages over energy, so counts and shares are approximate.", "A shell's centre is the mean energy of the middle 80% of its filled states, over all its element's atoms, and its marks are the means around their 10% and 90% points. Its count includes its share of the bonds, so a formally empty shell has one too.", "Energies are from the Fermi level, and states are counted down to −12 eV, or −17 for La 5d and C 2p. A shell may have gaps between its marks, so its centre is a mean and needn't be a level. Weight in a distant band can pull a mark far out, and the centre too.", "Densities of states are of both spins, and are converged to about 5%, except beside narrow peaks and in dips. Those at the Fermi level are averaged over about 0.1 eV, so beside a steep edge they take in its tail.", "The rest of the states lies in shells that aren't named, such as most elements' outer s, or in no orbital, as between the atoms. Most metals' empty p shells aren't projected on, so their neighbours' counts and shares take in part of that weight.", "The d shell of La is wide enough to take in part of the neighbours' states, so its weight in the filled states and at the Fermi level can be too high.", "The f shell of La is empty in the free atom, so its count is mixed in from other states, and its weight in the filled states and at the Fermi level depends much on the projection."], "structure": {"cell": {"a": 3.721, "c": 20.754}, "sites": [["La", "6c", 0, 0, 0.2635], ["C", "3a", 0, 0, 0]], "relaxed_in": "r²SCAN+rVV10", "starting_structure": "a calculated one, made by putting other elements into a structure from the Materials Project or the Crystallography Open Database and relaxing it with the learned potential PET-OMat"}, "values": {"filled_shells": {"La 5d": {"electrons_per_atom": 2.1, "centre_eV": null, "lower_mark_eV": null, "upper_mark_eV": -0.3}, "La 4f": {"electrons_per_atom": 0.2, "centre_eV": -1.74, "lower_mark_eV": -5.8, "upper_mark_eV": -0.4}, "C 2p": {"electrons_per_atom": 3.0, "centre_eV": -1.97, "lower_mark_eV": -3.2, "upper_mark_eV": -1.4}}, "states_at_the_fermi_level_per_eV_per_atom": 0.6, "mean_states_per_eV_per_atom_in_ranges_from_the_fermi_level": {"−1.5 to 0 eV": 0.46, "−0.3 to 0 eV": 0.52, "0 to 0.3 eV": 0.92, "0 to 1.5 eV": 0.99}, "shares_at_the_fermi_level_percent": {"La 5d": 73, "La 4f": 7, "C 2p": 5, "the rest": 16}, "states_at_the_fermi_level_per_eV_per_atom_of_its_element": {"La 5d": 0.65, "La 4f": 0.059, "C 2p": 0.087}}, "ground_state": {"method": "r²SCAN+rVV10", "program": "our DFT code", "energy_above_hull_meV_per_atom": 0, "magnetic_order": "none"}, "notes_on_the_results": {"notes": ["Part of La 5d lies far down, among the s bands, which pull its lower mark down to −6.8 eV, and can pull its centre too, which comes out at −1.88 eV, so neither is given as a value.", "Within 1.5 eV of the Fermi level the density of states, per eV and atom and averaged over about 0.1 eV, is highest (1.34) at the upper end of that range. Within 1.5 eV of the Fermi level it is lowest (0.068) at −1.30 eV."]}, "run_times": {"this_property": ["Our DFT code, r²SCAN+rVV10 single point with density of states (3 atoms, 11×11×11 k-mesh, 21×21×21 k-mesh for the density of states): 11 s on 16 vCPUs (AMD EPYC)."]}}